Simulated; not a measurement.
{"formula": "TiFe2Co3", "space_group": "Cmmm", "property": "electric field gradients and quadrupole couplings", "method": {"name": "r²SCAN", "program": "dft", "known_error": "In our tests on 74 crystals, none a known magnet or with a U, 83 quadrupole couplings lay typically 10% from the measured ones, but small ones can be far off, and in four salts with nearly degenerate d orbitals Fe's Mössbauer splittings were mostly 1.6 to 3 times too large."}, "notes": ["The gradients are for atoms at rest. Vzz is the tensor's principal value of largest size. A coupling is the size of eQVzz/h, for the isotope's tabulated quadrupole moment Q (Stone, IAEA, INDC(NDS)-0833, 2021). A site's number counts its element's sites in the structure's order.", "At Ti, Fe1, Fe2 and Fe3, a coarser mesh of k-points may change the gradient by up to a quarter, or by 0.04 × 10²¹ V/m² where it is small.", "The gradients are those of the magnetic state, whose order, uneven filling of the orbitals or slight distortion can give a site a gradient or an asymmetry that the structure's symmetry forbids. Where it makes a site's atoms differ, the largest is given. An NQR line leaves out the hyperfine field of that order, which would split it.", "The remaining notes are on the crystal's structure and ground state.", "r²SCAN puts the magnetic metals Cr, Fe and Co too low in energy beside many of their compounds, so one that has been made can seem unstable, most of all where that element is among its competing phases.", "r²SCAN can give a metal moments that are too large, or that the real one lacks, and can choose the wrong order."], "caution": "Some of these results are doubtful; see the notes after them.", "structure": {"cell": {"a": 4.085, "b": 12.296, "c": 5.765}, "sites": [["Ti", "4i", 0, 0.3367, 0], ["Fe", "2a", 0, 0, 0], ["Fe", "2d", 0, 0, 0.5], ["Fe", "4j", 0, 0.3313, 0.5], ["Co", "4l", 0, 0.5, 0.2595], ["Co", "8n", 0, 0.1648, 0.258]], "relaxed_in": "r²SCAN", "starting_structure": "a calculated one from the Alexandria database"}, "values": {"sites": {"Ti": {"Vzz_1e21_V_per_m2": 0.42, "asymmetry": 0.18, "isotope": "49Ti", "quadrupole_coupling_size_MHz": 2.51, "highest_NQR_line_MHz": 0.536}, "Fe1": {"Vzz_1e21_V_per_m2": 1.09, "asymmetry": 0.62}, "Fe2": {"Vzz_1e21_V_per_m2": -0.38, "asymmetry": 0.19}, "Fe3": {"Vzz_1e21_V_per_m2": 0.38, "asymmetry": 0.8}, "Co1": {"Vzz_1e21_V_per_m2": 0.72, "asymmetry": 0.7, "Vzz_axis": "along b", "isotope": "59Co", "quadrupole_coupling_size_MHz": 7.32, "highest_NQR_line_MHz": 1.49}, "Co2": {"Vzz_1e21_V_per_m2": 0.82, "asymmetry": 0.45, "Vzz_axis": "along a", "isotope": "59Co", "quadrupole_coupling_size_MHz": 8.37, "highest_NQR_line_MHz": 1.76}}}, "ground_state": {"method": "r²SCAN", "program": "dft", "energy_above_hull_meV_per_atom": 19, "magnetic_order": "ferromagnetic"}, "notes_on_the_results": {"notes": ["By Löwdin's projections, Co1's d orbitals hold 7.78 electrons, and dxy + dx²−y² − (dxz + dyz)/2 − dz² is −0.01, with z along the axis of Vzz; Co2's d orbitals hold 7.78 electrons, and dxy + dx²−y² − (dxz + dyz)/2 − dz² is 0.00, with z along the axis of Vzz. These counts move charge from anions to cations, so they compare only between sites with like neighbours, and to about 0.03 electron. A positive imbalance makes Vzz more positive, but uneven p orbitals, which aren't counted, often outweigh it.", "Where the asymmetry is near 1, Vzz's sign and axis say little."]}, "run_times": {"this_property": ["r²SCAN single point with electric field gradients, 2 runs (12 atoms, spin-polarised): 89 s (576 k-points) and 2.8 min (1,344 k-points) on 16 vCPUs (Intel Xeon).", "r²SCAN single point (12 atoms, 576 k-points, spin-polarised): 97 s on 16 vCPUs (Intel Xeon).", "Together these used 94 vCPU-minutes."]}}